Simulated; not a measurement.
{"formula": "Zr2CuP", "space_group": "Amm2", "property": "plasma frequency and Fermi velocity", "method": {"name": "r²SCAN", "program": "The DFT code and BoltzTraP2 26.3.1", "known_error": "In our tests on 28 metals, its plasma frequencies missed the measured ones by 13% in the median and were mostly too high, most of all in the magnets Fe and FeSn, at 1.7 and 2.6 times the measured."}, "notes": ["BoltzTraP2 interpolated the bands from 484 irreducible k-points. The sums over the Fermi surface are at 300 K, without spin–orbit coupling. The plasma frequency is Drude's, unscreened. All electrons are taken to have one mean free path λ, which isn't calculated. Correlations that make electrons heavier are left out."], "values": {"plasma_frequency_eV": 3.91, "rms_fermi_velocity_1e5_m_per_s": 4.35, "resistivity_times_mean_free_path_1e-16_ohm_m2": 14.0, "lowest_plasma_frequency_eV": 3.05, "highest_plasma_frequency_eV": 4.91, "resistivity_times_mean_free_path_along_best_axis_1e-16_ohm_m2": 8.76, "resistivity_times_mean_free_path_along_worst_axis_1e-16_ohm_m2": 23.8}, "structure": {"cell": {"a": 3.667, "b": 3.726, "c": 10.007}, "sites": [["Zr", "2a", 0, 0, 0], ["Zr", "2b", 0.5, 0, 0.2974], ["Cu", "2a", 0, 0, 0.7197], ["P", "2b", 0.5, 0, 0.5747]], "relaxed_in": "r²SCAN", "starting_structure": "a calculated one from the Alexandria database"}, "ground_state": {"method": "r²SCAN", "program": "dft", "energy_above_hull_meV_per_atom": 6, "magnetic_order": "none"}, "notes_on_the_results": {"notes": ["The plasma frequency is 4.91 eV along a, 3.53 along b and 3.05 along c, with a root mean square of 3.91. On their own k-mesh, these sums have 0.53 states per eV and atom at the Fermi level.", "The resistivity times λ is 8.76 × 10⁻¹⁶ Ω m² along a, 17.4 along b and 23.8 along c, with a harmonic mean of 14.0.", "The remaining notes are on the crystal's structure and ground state.", "Another structure of this formula, one from Alexandria in space group P2_1/m, lies 6 meV per atom below the crystal."]}, "run_times": {"this_property": ["r²SCAN single point with band energies, 3 runs (4 atoms, 672 k-points): from 12 s (bands at 190 k-points) to 26 s (bands at 320 k-points) on 4 vCPUs (AMD EPYC), summing to 58 s.", "BoltzTraP2, band interpolation and Boltzmann transport, 2 runs (4 atoms, 3 bands): 4 s (190 irreducible k-points) and 5 s (484 irreducible k-points) on 4 vCPUs (AMD EPYC).", "Together these used 4.5 vCPU-minutes."]}}